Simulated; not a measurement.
{"formula": "Ca4GeS5", "space_group": "I4", "property": "lattice thermal conductivity", "of": {"temperature_K": 600}, "method": {"name": "the phonons' Boltzmann equation with three-phonon, four-phonon and isotope scattering, and wave-like tunnelling between branches, on forces from r²SCAN", "program": "The DFT code, phono3py 4.13 and FourPhonon 1.3, with our own scripts for the force constants", "known_error": "In our tests near 300 K, some in PBEsol, crystals that were too anharmonic for this method or had imaginary modes came out at 0.3 to 4 times the measured value."}, "notes": ["The crystal is taken as perfectly ordered, and any mixing of its elements on one kind of site, as in a solid solution, would usually lower the conductivity, and greatly if their masses differ widely.", "An element's sites are numbered in the order in which the structure lists them.", "Wavevectors q are in the reciprocal axes of the conventional cell.", "The remaining notes are on the crystal's structure and ground state.", "The gap in r²SCAN is typically 20 to 30% too narrow, by our tests."], "caution": "Some of these results are doubtful; see the notes after them.", "structure": {"cell": {"a": 8.962, "c": 5.683}, "sites": [["Ca", "8c", 0.1016, 0.3004, 0], ["Ge", "2a", 0, 0, 0.4717], ["S", "2a", 0, 0, 0.0505], ["S", "8c", 0.0996, 0.2984, 0.4984]], "relaxed_in": "r²SCAN", "starting_structure": "a calculated one from the Alexandria database"}, "values": {"conductivity_W_per_m_K": null}, "ground_state": {"method": "r²SCAN", "program": "dft", "energy_above_hull_meV_per_atom": 54, "magnetic_order": "none"}, "notes_on_the_results": {"notes": ["The conductivity isn't settled, since at 600 K the calculated widths of its phonons are on average 22.1% of their frequencies, counting none as over 100%, and we trust this perturbation theory only up to 8%. Without four-phonon scattering, whose calculated rates are unsure once they are so high, the mean width would be 8.2%. The fitted force constants give no imaginary phonon.", "The solution itself came to 0.91 W/(m K), as a mean over directions. That and the figures below may be far off, and count as no values. In our tests, crystals that were too anharmonic mostly came out at 0.4 to 0.9 times their measured conductivities, but CuI at 4 times. The force constants were fitted to the forces in 142 randomly displaced supercells, with Born charges found by perturbation theory with r²SCAN.", "By direction, the solution came to 0.93 W/(m K) in the plane of a and b, and 0.87 along c.", "The heat capacity is 1.78 MJ/(m³ K). In displacements as large as classical thermal motion's, the cubic forces are 26% of the harmonic ones. The strongest bonds set that figure, which says little of a loosely held atom. Over all the modes, most of which carry little heat, the phonons' widths are on average 22.1% of their frequencies, and would be 8.2% without four-phonon scattering. Four-phonon collisions make 42% of the scattering of those that carry the heat.", "Half of the heat is carried by phonons below 124 cm⁻¹, and nine tenths below 273, in a spectrum that reaches 339. Half is carried by free paths of over 0.74 nm, in modes that hold 7.1% of the heat capacity. Half is carried by phonons that are faster than 2.3 km/s, and half by those that live longer than 0.38 ps. These medians follow whichever modes still carry the heat, so more scattering can raise them.", "By frequency, in steps of 50 cm⁻¹ from zero, the shares of the heat are 28, 9, 28, 14, 7 and 10%, with 4% above 300. By branch, counted from the lowest at each wavevector, the first 6 carry 18, 10, 4, 5, 6 and 7%, and the other 24 together 50%.", "These are the 8 modes with the largest shares of the heat on this mesh of 882 wavevectors, each with its number of equivalent wavevectors, its frequency, speed and lifetime, and their joint share: branch 1 at q = (1/7, 0, 0), ×4, 17 cm⁻¹, 3.1 km/s, 23 ps, 8.1%; branch 1 at q = (0, 0, 1/9), ×2, 20 cm⁻¹, 3.0 km/s, 16 ps, 3.4%; branch 1 at q = (1/7, 1/7, 0), ×4, 24 cm⁻¹, 3.1 km/s, 10 ps, 3.3%; branch 2 at q = (1/7, 0, 1/9), ×8, 34 cm⁻¹, 3.8 km/s, 1.9 ps, 2.0%; branch 2 at q = (0, 0, 1/9), ×2, 21 cm⁻¹, 3.0 km/s, 9.4 ps, 2.0%; branch 2 at q = (1/7, 0, 0), ×4, 19 cm⁻¹, 3.9 km/s, 2.3 ps, 1.3%; branch 2 at q = (1/7, 1/7, 1/9), ×8, 40 cm⁻¹, 3.5 km/s, 1.4 ps, 1.1%; branch 1 at q = (2/7, 0, 0), ×4, 33 cm⁻¹, 3.0 km/s, 3.9 ps, 1.0%. The modes nearest Γ also stand for the longer waves that the mesh misses, so their shares, and those of the lowest frequencies, depend on the mesh. The four-phonon rates are sampled at random, so the lifetime and share of a mode that is scattered mostly that way can be far off.", "It would be 55% higher without four-phonon scattering, the same with one isotope of each element, and the same by relaxation times. Tunnelling between modes gives 59% of it, or 0.54 W/(m K), which is left out of the shares of the heat above. Our own correction for the longest sound waves, which phono3py's mesh samples poorly, gives 4% of the conductivity. In grains of 100 nm, whose walls scatter every phonon, it is 0.88 W/(m K), or 97% as much. That includes 0.54 W/(m K) of tunnelling, which was calculated again with the walls' scattering added to the modes' widths. Of the heat in those grains, tunnelling aside, half is carried below 132 cm⁻¹ and nine tenths below 276, and the lowest three branches carry 27%. With tunnelling, the conductivity within such a grain is 0.89 W/(m K) along a, 0.89 along b and 0.84 along c. Tunnelling isn't calculated again for the mean values without four-phonon scattering and with one isotope of each element, but is held at 0.54 W/(m K).", "By the fitted force constants, the lowest optical mode at Γ is 49 cm⁻¹, moving the atoms mostly perpendicular to c, with 67% of its kinetic energy on Ge and 25% on S (24% on S2); and the lowest mode of the waves that double the cell, at q = (1/2, 0, 1/2), is 40 cm⁻¹, moving the atoms mostly perpendicular to c, with 79% of its kinetic energy on Ge and 13% on S (12% on S2). Under 40 cm⁻¹ the fit can be off by tens of cm⁻¹, and can hide a weak instability. A mode can be low because its atoms are heavy, so these shares needn't show which atom is held most loosely.", "At 600 K its phonons are strongly damped. Heat then also shifts their frequencies, which is left out, and can change the value by a third or more.", "A separate calculation of its harmonic spectrum, by frozen waves, found no imaginary mode at its own wavevectors."]}, "run_times": {"this_property": ["Drawing of randomly displaced supercells: 1 s on 4 vCPUs (Intel Xeon).", "r²SCAN single point, 110 runs: from 6 s (50 atoms, 6 k-points) to 28 s (50 atoms, 3×3×3 k-mesh) on 16 vCPUs, summing to 20 min.", "r²SCAN single point, 36 runs: from 14 s (30 atoms, 2×2×2 k-mesh) to 31 s (30 atoms, 12 k-points) on 4 vCPUs (AMD EPYC), summing to 12 min.", "r²SCAN DFPT permittivity and Born charges with their ground state (10 atoms, 81 k-points, 324-point k-mesh for the density and further k-points of its own for the field's response): 39 s on 16 vCPUs (AMD EPYC).", "phono3py and FourPhonon, phonon Boltzmann transport with three-phonon scattering and randomly sampled four-phonon processes, after a fit of force constants to given forces (10 atoms, 882 three-phonon q-points): 4.0 min on 16 vCPUs (AMD EPYC).", "Together these used 7.5 vCPU-hours."]}}